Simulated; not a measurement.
{"formula": "Sr5La3Mn4W4O24", "space_group": "P1", "property": "Bader charges", "method": {"name": "r²SCAN+U (U = 1.7 eV on Mn and 3 eV on W), with Bader's analysis of the density", "program": "our DFT code", "known_error": "In our tests on over 100 crystals, our DFT code's and VASP's mean charges of an element differed by 0.01 e in the median, and by about 0.3 e at most, in perchlorates, where our DFT code's match a calculation with all the electrons."}, "notes": ["Sites are numbered by element in the order of the structure's list, and are given only where an element's atoms differ by 0.05 e or more.", "A Bader charge is not an oxidation state: in a salt it's usually smaller, and in an alloy it also counts how the atoms share the space.", "Our own script averages the atoms' charges, and gives any maximum of the density on a bond between two like atoms of a non-metal or metalloid to those atoms.", "The values leave out spin–orbit coupling.", "The remaining notes are on the crystal's structure and ground state.", "The gap in r²SCAN+U may be too narrow, but a U on Mo or W can also open a gap in a crystal that is really a metal.", "The magnetic orders were compared without spin–orbit coupling, which is strong on W, and can change which is lowest.", "r²SCAN+U can choose the wrong magnetic order, or give one to a crystal that really has none."], "caution": "The crystal's structure or ground state is in some doubt; see the notes after the results.", "structure": {"cell": {"a": 8.072, "b": 8.109, "c": 9.86, "alpha": 114.73, "beta": 114.41, "gamma": 89.3}, "sites": [["Sr", "1a", 0, 0, 0], ["Sr", "1a", 0.0115, 0.5012, 0.9958], ["Sr", "1a", 0.2136, 0.7222, 0.499], ["Sr", "1a", 0.5019, 0.504, 0.9933], ["Sr", "1a", 0.7135, 0.2167, 0.4977], ["La", "1a", 0.2207, 0.2074, 0.5009], ["La", "1a", 0.5213, 0.9946, 0.0008], ["La", "1a", 0.7276, 0.7129, 0.5033], ["Mn", "1a", 0.1127, 0.1093, 0.7524], ["Mn", "1a", 0.3641, 0.8571, 0.2491], ["Mn", "1a", 0.6109, 0.6034, 0.7459], ["Mn", "1a", 0.8632, 0.3612, 0.2464], ["W", "1a", 0.1136, 0.6087, 0.7485], ["W", "1a", 0.3599, 0.3587, 0.2465], ["W", "1a", 0.6148, 0.1074, 0.7488], ["W", "1a", 0.862, 0.8576, 0.2485], ["O", "1a", 0.0492, 0.4588, 0.5125], ["O", "1a", 0.0485, 0.8295, 0.7058], ["O", "1a", 0.1096, 0.3735, 0.206], ["O", "1a", 0.1278, 0.8514, 0.2915], ["O", "1a", 0.1683, 0.3787, 0.7746], ["O", "1a", 0.1893, 0.7527, 0.9811], ["O", "1a", 0.2807, 0.1835, 0.0136], ["O", "1a", 0.3572, 0.0541, 0.7015], ["O", "1a", 0.3771, 0.5642, 0.2017], ["O", "1a", 0.3421, 0.1511, 0.2934], ["O", "1a", 0.378, 0.6782, 0.7943], ["O", "1a", 0.4524, 0.5255, 0.4793], ["O", "1a", 0.546, 0.9479, 0.5048], ["O", "1a", 0.5452, 0.3247, 0.6988], ["O", "1a", 0.5988, 0.8817, 0.2067], ["O", "1a", 0.6144, 0.3433, 0.2878], ["O", "1a", 0.6649, 0.8871, 0.7908], ["O", "1a", 0.6786, 0.2508, 0.9906], ["O", "1a", 0.7778, 0.7003, 0.017], ["O", "1a", 0.8483, 0.5535, 0.6988], ["O", "1a", 0.8797, 0.083, 0.2137], ["O", "1a", 0.8403, 0.6411, 0.296], ["O", "1a", 0.8642, 0.1666, 0.7914], ["O", "1a", 0.9531, 0.0184, 0.4849]], "relaxed_in": "r²SCAN+U (U = 1.7 eV on Mn and 3 eV on W)", "starting_structure": "a calculated one from the Materials Project"}, "values": {"mean_charges_e": {"Sr": 1.63, "La": 2.15, "Mn": 1.55, "W": 2.9, "O": -1.35}, "charges_of_unlike_sites_e": {"W1": 2.82, "W2": 3.16, "W3": 2.82, "W4": 2.82, "O1": -1.35, "O2": -1.36, "O3": -1.32, "O4": -1.38, "O5": -1.37, "O6": -1.33, "O7": -1.33, "O8": -1.35, "O9": -1.32, "O10": -1.33, "O11": -1.37, "O12": -1.31, "O13": -1.36, "O14": -1.37, "O15": -1.36, "O16": -1.32, "O17": -1.36, "O18": -1.36, "O19": -1.34, "O20": -1.37, "O21": -1.37, "O22": -1.37, "O23": -1.34, "O24": -1.35}, "mean_basin_volumes_Å3": {"Sr": 15.9, "La": 17.9, "Mn": 9.5, "W": 9.2, "O": 13.1}}, "ground_state": {"method": "r²SCAN+U", "program": "our DFT code", "energy_above_hull_meV_per_atom": 17, "magnetic_order": "ferrimagnetic", "kind_of_order_is_decided_in_this_method": false}, "notes_on_the_results": {"notes": ["The remaining notes are on the crystal's structure and ground state.", "The lowest calculated mixture of competing phases rests on the fitted energy of W, with which that metal's compounds are usually off by 0.1 eV for each of its atoms, and seldom by over 0.3. Alloys and other metal-rich compounds of W are left out in r²SCAN+U, and one of them might lower the mixture.", "The magnetic order is undecided, since the lowest states are too close to rank with confidence.", "The gap depends on the order: in r²SCAN+U and on the same k-points, another state, with opposed spins and no net moment, has a gap that is 0.15 eV wider."]}, "run_times": {"this_property": ["Our DFT code, r²SCAN+U single point with Bader charges (40 atoms, 96 k-points, spin-polarised): 7.4 min on 16 vCPUs (AMD EPYC)."]}}